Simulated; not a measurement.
{"title": "Cl₂ splitting its Cl–Cl bond, from starts over GaCl₂ and As, on bare GaAs(110) (after 2 Cl₂)", "sort": "a cation's further halogenation", "process": "chemical etching, by neutral molecules or atoms in a vacuum, with no ions, light or solvent", "equation": "*GaCl₂ + Cl₂(g) → *GaCl₂–Cl + Cl (on 1 As), where Cl65 is shared with Ga53", "notation": "A star marks an atom that is bound to the rest of the solid, a dot a dangling bond, and (g) one molecule or atom in the gas. A cation is written with every halogen that touches it, shared ones included, and without its other anions, so that isn't its valence.", "surface": "bare GaAs(110). The surface had already been through *Ga + *As + Cl₂(g) → *Ga–Cl + *As–Cl. Then came *GaCl + *As + Cl₂(g) → *GaCl–Cl + *As–Cl. Each earlier step gave the lowest such product that a search found, whatever its barrier. A freer search of one of those steps ended with another bond broken, and the search for this step didn't start from that form, whatever its energy.", "molecules": ["Cl₂, chlorine"], "series": [{"series": "A molecule parts over two of the surface's atoms (the etchant: Cl₂; the proton's relay: none; the earlier steps: 2 × Cl₂ on one cation; the atoms to which its halves are drawn: a cation and As)", "what_changes": "the surface and its site", "here": "bare GaAs(110); Ga and As"}, {"series": "A molecule parts over two of the surface's atoms (the etchant: Cl₂; the proton's relay: none; the surface: bare GaAs(110); the atoms to which its halves are drawn: Ga and As; the earlier steps' gas: Cl₂)", "what_changes": "the number of earlier steps on that atom", "here": "2"}, {"series": "A molecule parts over two of the surface's atoms (the etchant: X₂; the proton's relay: none; the surface: bare GaAs(110); the earlier steps: 2 × X₂ on one Ga; the atoms to which its halves are drawn: Ga and As)", "what_changes": "the halogen X", "here": "Cl"}], "method": {"slab": "The slab was cut from the bulk crystal, with 5 atomic layers and a bare, relaxed back. The lowest 2 are held. For this record DFT relaxed all but the 24 held atoms of the slab's 64 (Ga₃₀As₃₀Cl₄), in a periodic cell of 11.98 by 11.30 Å at 90° (1.35 nm²) that is 25 Å high. The cell's sides and the held atoms' places were set beforehand, with our DFT code, another plane-wave PAW code.", "dft": "Plane-wave PAW DFT in VASP 6.6.1, with a cutoff of 500 eV, a 2×2 mesh of k-points shifted from Γ by 0.5 and 0.5 of a step, Gaussian smearing of 0.01 eV and a dipole correction. Each gas is one molecule in a box, at the same cutoff. The PAW datasets are VASP's As_GW, As_d, Cl_h and Ga_d, whose projectors are applied in real space on slabs. Of an element's two, the one with the d shell as valence is for its atoms in the bonds that the search named, those that leave, those bound to N, O or F before the step, and a gas's. Structures were converged on r²SCAN+rVV10's own forces, to 0.045 eV/Å unless a doubt says otherwise, by our optimiser, in which a learned potential only chooses the next point. Each energy is then a single point from a fresh start, with its total moment held at a whole number. Where a closed shell on a slab had orbitals that polarise easily, or a narrow gap, a start with opposed moments was tried too, and a triplet if that won, if the gap was narrow or, in r²SCAN+rVV10, if one atom had filled and empty levels close together. A molecule with a small gap was tried at other total moments. Other methods began from r²SCAN+rVV10's moments, and on a slab kept an open shell's total. The lowest state is given, and that search can miss a lower one. The values in HSE06-D3(BJ), rev-vdW-DF2 and RPBE are such single points on r²SCAN+rVV10's structures, and not those methods' own minima or saddles. RPBE has no dispersion term, so can put a state that dispersion binds, as it does a large adsorbed molecule, far too high. Short launches in RPBE start each run, seed its spins, and print the charges of r²SCAN+rVV10's orbitals, which they then hold still. Their energies and forces, of which VASP can warn, aren't used. HSE06's exact exchange is on VASP's coarser grid (PRECFOCK = Fast), which by an estimate puts about 1% of such cases off by 0.02 to 0.05 eV, or over 10% of a small value.", "search": "Paths were searched with the potential PET-MAD (PET-MAD-S 1.6, learned from r²SCAN without spin), with D3(BJ) added. From 3 choices of reacting atoms it relaxed 104 poses with the bonds half made, tried to climb from 11 of them to saddles, and drove the bonds from 10 other starts, and found 12 paths, repeats included. 3 of the lowest paths were then tried in DFT. The record gives one that runs downhill from the gas if there is one, and otherwise the lowest, preferring those without side reactions. Each saddle has a negative curvature in DFT, and was followed down on both sides. A lower path, or another reaction altogether, may exist. Any barrier between the gas and the path's start wasn't searched for in DFT. Beside those counts, a second search from 27 new starts, with another learned potential, offered DFT one further path.", "zero_point_terms": "They are harmonic, from the vibrations of 11 atoms at and around the reacting bonds, with all the others held. DFT's are from central differences of 0.03 Å, which soften the turning of an X–H, so that a free H₂'s or HF's reads up to about 200i cm⁻¹. "}, "known_errors": ["This sort of step hasn't been checked against measurements. Where 17 saddles from the same search were set against experiments, mostly for small molecules on silicon and metals, r²SCAN+rVV10's energy from the gas was off by 0.38 eV on average (70% of their mean size), and too low in 16. These checks, and any counts of repeated searches, are from calculations in our DFT code, another code. The quickest 26 of 28 steps that were searched afresh in both codes had the same sort of outcome, though in one a search found only a part of the path. Their r²SCAN+rVV10 barriers and other energies differed by a mean 0.018 eV (under 2%), and by at most 0.05 eV but for two reaction energies (0.13 and 0.28 eV), whose searches probably found different products. The other 2 weren't compared.", "In a random 44 steps with a whole barrier, a harder search from another seed moved that by a mean 0.04 eV (3%), and lowered no highest saddle by over 0.05 eV, but in two it found only a barrier 0.3 or 0.5 eV (5 or 48%) higher. Of eight with a partial or stray path, it lowered one by 1.05 eV (75% of those barriers' mean). Of 11 with no barrier, it gave a saddle in one. ", "Energies are electronic ones, extrapolated to no smearing, with no zero-point, thermal or entropy terms and no spin–orbit coupling. They hold for this slab and coverage, and the slab's size wasn't varied for this case.", "A surface that earlier steps prepared may not be in its lowest form. "], "doubts": ["In this step both of the molecule's halves form new bonds. A step in which one atom is taken and the rest escapes as a radical wasn't searched, and may be easier.", "Some of these results are doubtful; see the notes after them."], "reacting_bonds": {"mechanism_searched": "The molecule's Cl goes to Ga. Its other Cl is drawn towards As, but may end elsewhere.", "site_and_mechanism": "over two atoms that aren't bonded", "bonds_to_form": ["Ga49–Cl65"], "bonds_to_break": ["Cl65–Cl66"], "pairs_that_the_search_drew_together": ["As60–Cl66"]}, "outcome": "One saddle was found on the path. On its path the gas has already split at other atoms by the path's start, at -3.36 eV in r²SCAN+rVV10, and the way on to the named cation is uphill.", "values": [{"quantity": "barrier, for a later part of the step", "definition": "The energy of the saddle less that of the path's start.", "eV": {"r²SCAN+rVV10": 0.28, "HSE06-D3(BJ)": 0.31, "rev-vdW-DF2": 0.22, "RPBE": 0.25}, "agreement": "The slab's 3 methods with dispersion span 0.09 eV, or 32% of r²SCAN+rVV10's value.", "zero_point_term_to_add_eV": {"r²SCAN+rVV10": -0.01}}, {"quantity": "saddle's energy from the gas, for a later part of the step", "definition": "The energy of the saddle less that of the reactants apart. It's negative where the saddle lies below the gas's level.", "eV": {"r²SCAN+rVV10": -3.08, "HSE06-D3(BJ)": -3.06, "rev-vdW-DF2": -2.93, "RPBE": -2.19}, "agreement": "The slab's 3 methods with dispersion agree on the sign, and span 0.15 eV, or 5% of r²SCAN+rVV10's value. RPBE, without dispersion, has the same sign as r²SCAN+rVV10.", "zero_point_term_to_add_eV": {"r²SCAN+rVV10": 0.01}}, {"quantity": "reverse barrier, for a part of the step", "definition": "The energy of the saddle less that of the path's end.", "eV": {"r²SCAN+rVV10": 0.15, "HSE06-D3(BJ)": 0.11, "rev-vdW-DF2": 0.15, "RPBE": 0.2}, "agreement": "The slab's 3 methods with dispersion span 0.04 eV, or 27% of r²SCAN+rVV10's value.", "zero_point_term_to_add_eV": {"r²SCAN+rVV10": 0.0}}, {"quantity": "reaction energy", "definition": "The energy of the path's end less that of the reactants apart. It's negative where the step releases energy. The product is the minimum in which this path ends, and may not be the lowest.", "eV": {"r²SCAN+rVV10": -3.23, "HSE06-D3(BJ)": -3.16, "rev-vdW-DF2": -3.07, "RPBE": -2.39}, "agreement": "The slab's 3 methods with dispersion agree on the sign, and span 0.16 eV, or 5% of r²SCAN+rVV10's value. RPBE, without dispersion, has the same sign as r²SCAN+rVV10.", "zero_point_term_to_add_eV": {"r²SCAN+rVV10": 0.02}}], "rate_constants": {"about": "log₁₀ of rates in s⁻¹ over one saddle at one site, by harmonic transition-state theory. Each takes its method's energies, and r²SCAN+rVV10's quantum vibrations of the atoms that the zero-point terms cover, with those under 50 cm⁻¹ raised to that. The spread is that of the methods with dispersion. It isn't the whole error, since tunnelling, other paths, anharmonic motion and the other atoms' entropy are left out. None is given where a barrier is too low for the theory, or from a molecule that the method binds by under 3kT. They haven't been checked against measurements, and aren't rates of growth or etching.", "tables": [{"of": "From the path's start over the saddle. The molecule can desorb instead, so this doesn't rank gases by how readily they react. That saddle is only a later part's, and an earlier one may lie higher.", "rates": [{"celsius": 25, "log10_per_second": {"r²SCAN+rVV10": 7.8, "HSE06-D3(BJ)": 7.4, "rev-vdW-DF2": 8.8, "RPBE": 8.4}, "spread_in_decades": 1.4}, {"celsius": 250, "log10_per_second": {"r²SCAN+rVV10": 9.9, "HSE06-D3(BJ)": 9.6, "rev-vdW-DF2": 10.5, "RPBE": 10.2}, "spread_in_decades": 0.9}, {"celsius": 600, "log10_per_second": {"r²SCAN+rVV10": 11.0, "HSE06-D3(BJ)": 10.8, "rev-vdW-DF2": 11.3, "RPBE": 11.2}, "spread_in_decades": 0.5}]}, {"of": "Backwards from the path's end over the saddle. That saddle is only a later part's, and an earlier one may lie higher.", "rates": [{"celsius": 25, "log10_per_second": {"r²SCAN+rVV10": 9.9, "HSE06-D3(BJ)": 10.6, "rev-vdW-DF2": 9.9, "RPBE": 9.1}, "spread_in_decades": 0.7}, {"celsius": 250, "log10_per_second": {"r²SCAN+rVV10": 10.9, "HSE06-D3(BJ)": 11.4, "rev-vdW-DF2": 11.0, "RPBE": 10.5}, "spread_in_decades": 0.5}, {"celsius": 600, "log10_per_second": {"r²SCAN+rVV10": 11.5, "HSE06-D3(BJ)": 11.8, "rev-vdW-DF2": 11.6, "RPBE": 11.3}, "spread_in_decades": 0.3}]}]}, "notes": ["A separate search over sites and conformers found no product of this equation alone that lies more than 0.05 eV below this path's."], "states": {"about": "All of these are r²SCAN+rVV10's, unless a key names another method. An atom's number is its place in the cell, and a bonded neighbour is any atom within about 1.3 times the sum of the covalent radii, which at a saddle can be a mere contact. Energies count from the surface before the step, with any arriving gas far away. An imaginary wavenumber is from DFT's curvature along a direction that the optimiser's model gave, so its size is roughly a lower limit. A slab's gap and edges are those of the whole thin slab at its k-points, surface states and underside included, so they aren't the material's own. Those points omit Γ, so they can overstate even the slab's gap, and serve only to compare states. Where a molecule has no bound empty level, its LUMO is a state of its box. The dipole is the whole cell's, and is positive where its positive end is on top. Bader's charges are from VASP's smooth valence density, in basins that critic2 found, and in tests lay up to 0.23 e from those of our DFT code (about 6% of Si's, and 10% of H's). ", "in_order": [{"state": "the surface before the step", "is": "a minimum", "bonded_neighbours_Å": {"Ga49": "Cl63 2.15, Cl61 2.15, As59 2.53, As55 2.53", "As60": "Ga50 2.40, Ga54 2.41, Ga37 2.49"}, "bader_charges_e": {"Ga49": 1.26, "As60": -0.54}, "gap_eV": {"r²SCAN+rVV10": 1.71, "HSE06-D3(BJ)": 2.07}, "band_edges_from_the_vacuum_eV": {"r²SCAN+rVV10": {"highest_filled": -6.2, "lowest_empty": -4.49}, "HSE06-D3(BJ)": {"highest_filled": -6.38, "lowest_empty": -4.31}}, "dipole_e_Å": -0.47}, {"state": "the arriving gas", "is": "a molecule of Cl₂", "lengths_Å": {"Cl65–Cl66": 1.99}, "bonded_neighbours_Å": {"Cl65": "Cl66 1.99", "Cl66": "Cl65 1.99"}, "bader_charges_e": {"Cl65": 0.0, "Cl66": 0.0}, "homo_lumo_gap_eV": {"r²SCAN+rVV10": 3.5, "HSE06-D3(BJ)": 4.8}}, {"state": "the path's start", "is": "a minimum", "energy_eV": -3.36, "lengths_Å": {"Ga49–Cl65": 4.16, "Cl65–Cl66": 3.42, "As60–Cl66": 4.53}, "bonded_neighbours_Å": {"Ga49": "Cl63 2.15, Cl61 2.16, As59 2.50, As55 2.57", "As60": "Ga54 2.38, Ga50 2.41, Ga37 2.52", "Cl65": "Ga53 2.18", "Cl66": "As58 2.18"}, "bader_charges_e": {"Ga49": 1.25, "As60": -0.44, "Cl65": -0.59, "Cl66": -0.44, "sum over the atoms from the gas": -1.03}, "gap_eV": {"r²SCAN+rVV10": 1.75, "HSE06-D3(BJ)": 2.12}, "dipole_e_Å": -0.71, "other_bonds_since_the_reactants": "Ga53–Cl65 and As58–Cl66 formed"}, {"state": "the saddle", "is": "a saddle", "energy_eV": -3.08, "lengths_Å": {"Ga49–Cl65": 2.87, "Cl65–Cl66": 3.64, "As60–Cl66": 4.34}, "angles_deg": {"Cl66–Cl65–Ga49": 159}, "bonded_neighbours_Å": {"Ga49": "Cl63 2.13, Cl61 2.15, As59 2.46", "As60": "Ga54 2.37, Ga50 2.41, Ga37 2.52", "Cl65": "Ga53 2.26", "Cl66": "As58 2.19"}, "bader_charges_e": {"Ga49": 1.32, "As60": -0.45, "Cl65": -0.6, "Cl66": -0.45, "sum over the atoms from the gas": -1.05}, "gap_eV": {"r²SCAN+rVV10": 1.75, "HSE06-D3(BJ)": 2.12}, "dipole_e_Å": -0.58, "other_bonds_since_the_reactants": "Ga53–Cl65 and As58–Cl66 formed, and Ga49–As55 parted"}, {"state": "the path's end", "is": "a minimum", "energy_eV": -3.23, "lengths_Å": {"Ga49–Cl65": 2.35, "Cl65–Cl66": 3.52, "As60–Cl66": 4.36}, "bonded_neighbours_Å": {"Ga49": "Cl63 2.13, Cl61 2.15, Cl65 2.35, As59 2.50", "As60": "Ga54 2.37, Ga50 2.41, Ga37 2.52", "Cl65": "Ga49 2.35, Ga53 2.41", "Cl66": "As58 2.20"}, "bader_charges_e": {"Ga49": 1.42, "As60": -0.47, "Cl65": -0.58, "Cl66": -0.46, "sum over the atoms from the gas": -1.04}, "gap_eV": {"r²SCAN+rVV10": 1.75, "HSE06-D3(BJ)": 2.13}, "dipole_e_Å": -0.52, "other_bonds_since_the_reactants": "Ga53–Cl65 and As58–Cl66 formed, and Ga49–As55 parted"}]}, "structures": {"about": "Positions in Å of the reacting groups and the atoms that hold them, with the vacuum along +z. The minima and saddles are r²SCAN+rVV10's. The slab is periodic in its plane, so two bonded atoms may be printed a cell apart.", "the path's start": "Ga37 2.09 -2.77 12.38; Ga49 3.95 0.92 15.56; Ga50 3.97 -5.24 13.88; Ga53 -0.11 0.10 14.30; Ga54 0.29 -5.49 13.88; As55 6.05 1.56 14.23; As58 -2.05 -4.54 14.09; As59 1.95 1.55 14.21; As60 2.02 -4.01 14.57; Cl61 4.16 -1.18 16.05; Cl63 4.03 2.19 17.29; Cl65 0.28 -0.94 16.17; Cl66 -2.26 -3.19 15.79", "the saddle": "Ga37 2.09 -2.77 12.38; Ga49 3.25 0.52 15.81; Ga50 3.98 -5.25 13.88; Ga53 -0.17 0.16 14.23; Ga54 0.29 -5.48 13.83; As55 5.85 1.48 14.31; As58 -2.02 -4.50 14.08; As59 1.85 1.60 14.10; As60 2.02 -4.03 14.56; Cl61 4.17 -1.41 16.00; Cl63 3.57 1.75 17.52; Cl65 0.67 -0.70 16.15; Cl66 -2.05 -3.08 15.75", "the path's end": "Ga37 2.10 -2.77 12.37; Ga49 2.63 0.24 16.17; Ga50 3.97 -5.24 13.88; Ga53 -0.16 0.23 14.08; Ga54 0.27 -5.50 13.85; As55 5.92 1.59 14.35; As58 -2.05 -4.55 14.10; As59 1.92 1.58 14.18; As60 2.01 -4.04 14.55; Cl61 4.08 -1.35 16.06; Cl63 2.83 1.44 17.92; Cl65 0.53 -0.81 16.15; Cl66 -2.08 -3.13 15.78"}, "notes_on_the_results": {"doubts": ["At the path's start Cl65–Cl66 parted already. No saddle was located for that, and one may lie higher.", "One of the potential's lowest adsorbed complexes reacted as DFT relaxed it, by this step or another, so there may be a way with no barrier."]}, "run_times": ["search for the lowest product with the learned potential PET-MAD and D3(BJ), 4 runs (62 to 66 atoms): 101 to 181 s each on 16 vCPUs (AMD EPYC, Intel Xeon).", "r²SCAN+rVV10 relaxation in VASP, with the learned potential PET-MAD choosing the steps, 9 runs (60 to 66 atoms): 416 to 2,974 s each on 32 vCPUs (AMD EPYC, Intel Xeon).", "r²SCAN+rVV10 single point in VASP, after a rough start in RPBE, 12 runs (60 to 66 atoms): 337 to 1,572 s each on 32 vCPUs (AMD EPYC, Intel Xeon).", "r²SCAN+rVV10 relaxation of a molecule in VASP, with the learned potential PET-MAD choosing the steps (2 atoms): 92 s on 8 vCPUs (AMD EPYC).", "r²SCAN+rVV10 single point of a molecule in VASP, after a rough start in RPBE (2 atoms): 130 s on 8 vCPUs (AMD EPYC).", "relaxations with the learned potential PET-MAD and D3(BJ) (64 atoms): 56 s on 8 vCPUs (AMD EPYC).", "search for the step's paths with the learned potential PET-MAD and D3(BJ) (66 atoms): 457 s on 16 vCPUs (AMD EPYC).", "starts for a second search with the learned potential PET-MAD and D3(BJ) (66 atoms): 225 s on 8 vCPUs (AMD EPYC).", "searches for saddles and their ends with a learned potential, and not DFT (66 atoms): 10 s on one shared H100.", "single points on a second search's paths with the learned potential PET-MAD and D3(BJ) (66 atoms): 43 s on 4 vCPUs (AMD EPYC).", "r²SCAN+rVV10 search for saddles and their ends in VASP, with the learned potential PET-MAD choosing the steps, 3 runs (66 atoms): 7,315 to 13,866 s each on 32 vCPUs (AMD EPYC).", "rev-vdW-DF2 single point of a molecule in VASP, after a rough start in RPBE (2 atoms): 137 s on 8 vCPUs (AMD EPYC).", "RPBE single point of a molecule in VASP, after a rough start in RPBE (2 atoms): 50 s on 8 vCPUs (AMD EPYC).", "HSE06-D3(BJ) single point of a molecule in VASP, after a rough start in RPBE (2 atoms): 31 s on 8 vCPUs (AMD EPYC).", "rev-vdW-DF2 single point in VASP, after a rough start in RPBE, 4 runs (64 to 66 atoms): 868 to 1,119 s each on 32 vCPUs (AMD EPYC).", "RPBE single point in VASP, after a rough start in RPBE, 4 runs (64 to 66 atoms): 419 to 663 s each on 32 vCPUs (AMD EPYC, Intel Xeon).", "HSE06-D3(BJ) single point in VASP, after a rough start in RPBE, 4 runs (64 to 66 atoms): 2,485 to 11,153 s each on 32 vCPUs (AMD EPYC, Intel Xeon).", "r²SCAN+rVV10 force constants by finite differences in VASP, 4 runs (64 to 66 atoms): 8,285 to 17,311 s each on 32 vCPUs (AMD EPYC, Intel Xeon).", "r²SCAN+rVV10 force constants by finite differences in VASP (2 atoms): 271 s on 8 vCPUs (AMD EPYC)."]}